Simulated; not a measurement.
{"formula": "MgGa2", "space_group": "P6/mmm", "property": "optical response and colour of a metal", "method": {"name": "r²SCAN", "program": "dft", "known_error": "In our tests on 21 metals, its reflectance near 633 nm missed the measured one by 4 percentage points in the median, but by 19 to 28 in copper, TiN and AuAl₂, and in an earlier test by 38 in VN."}, "notes": ["The spectrum is that of independent particles, without local fields or spin–orbit coupling. The free electrons' damping isn't calculated, but taken as 0.1 eV. The transitions between bands are smeared by 0.1 eV, and their lifetimes, which would smooth peaks and dips, are left out.", "A reflectance is a flat surface's at normal incidence, and the colour is that of its mirror reflection in daylight. They and ε are means over polarisations. The film is free-standing and has that mean ε, and the sunlight is AM1.5G. The sphere is far smaller than the wavelength, and a value for a range is a mean over photon energy. The dip is the lowest clear local minimum from 390 to 750 nm, and its place is only rough.", "The lowest plasmon is taken as the first energy at which ε₁ rises through zero with an ε₂ under 2, or under 5 if that zero is sharp. The strongest peak of energy loss can lie far higher. Over 8 eV ε₁ often grazes zero, so the plasmon can be many eV wide, and another zero could have counted. Its energy hasn't been tested against measurement."], "structure": {"cell": {"a": 4.535, "c": 3.04}, "sites": [["Mg", "1a", 0, 0, 0], ["Ga", "2d", "1/3", "2/3", 0.5]], "relaxed_in": "r²SCAN", "starting_structure": "a guess, made by putting other elements into another crystal's structure, and relaxing or resizing it with learned potentials"}, "values": {"unscreened_plasma_energy_of_free_electrons_eV": 9.83, "least_unscreened_plasma_energy_over_polarisations_eV": 9.63, "polarisation_of_plasmon_and_onset": "none, as they are those of the mean ε", "lowest_plasmon_eV": 13.59, "interband_onset_eV": null, "reflectance_percent": {"450 nm": 83, "550 nm": 88, "633 nm": 89, "650 nm": 88}, "permittivity_at_633_nm": {"ε1": -42, "ε2": 23}, "dip_in_reflectance": {"wavelength_nm": 480, "reflectance_percent": 80}, "interband_ε2": {"0.5 eV": 85, "0.75 eV": 75, "1 eV": 46, "1.25 eV": 46, "1.5 eV": 27, "2 eV": 19, "3 eV": 7.8, "5 eV": 2.4}, "plasmonic_quality_−ε1/ε2_at_633_nm": 1.8, "colour_CIELAB": {"L*": 95, "a*": 1, "b*": 3, "C*": 3}, "sunlight_absorbed_by_an_opaque_piece_percent": 13, "daylight_through_a_10_nm_film_percent": 14, "width_of_hyperbolic_range_eV": 0.0, "absorption_of_a_small_sphere_in_water_um2_per_um3": {"400 to 700 nm": 5.8, "700 to 1350 nm": 1.1}, "mean_interband_ε2_from_800_to_2500_nm": 52}, "ground_state": {"method": "r²SCAN", "program": "dft", "energy_above_hull_meV_per_atom": 62, "magnetic_order": "none"}, "notes_on_the_results": {"notes": ["The free electrons' plasma energy is 9.83 eV (9.6 across c and 10.2 along c). With the transitions between bands, the lowest plasmon lies at 13.59 eV, where the mean ε₁ rises through zero and ε₂, with the free electrons' part, is 0.08. By axis, the lowest plasmons are: none under 8 eV across c and 3.56 eV along c.", "Up to 8 eV, the mean ε₂ of the transitions between bands has a local peak of 8.9 at 3.8 eV. It is already over 1 at 0.3 eV, the lowest energy that is looked at, so no onset is given. A clear window, in which it stays under 1 just above the plasmon, is looked for only where the plasmon lies under 5 eV.", "At 633 nm, depending on the polarisation, it reflects 86% across c and 95% along c, a contrast of 9 points.", "Between 0.5 and 5 eV, a small sphere of it in water absorbs with its most prominent peak at 3.47 eV, where its cross-section for each volume is 55 μm² per μm³ and ε is −3.4 + 2.5i for the polarisation that absorbs most. The sphere's plasmon needs ε₁ near −3.5 and a small ε₂.", "From 3.56 eV to 3.78 eV, ε₁ is negative for one polarisation and positive for another. But to count as hyperbolic it has to be larger in size than ε₂ in both, and no such range is 0.05 eV wide. Within that stretch it comes nearest at 3.64 eV, where ε is −16 + 4.9i across c and 3.7 + 6.8i along c.", "The remaining notes are on the crystal's structure and ground state.", "The crystal lies 62 meV per atom above another structure of this formula, a measured one (COD 1523559) in space group P6_3/mmc."]}, "run_times": {"this_property": ["r²SCAN single point with independent-particle optics (3 atoms, 1,400 k-points, 36 bands, k·p interpolation between the k-points): 43 s on 4 vCPUs (Intel Xeon)."]}}